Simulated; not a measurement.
{"formula": "BaWTeO5F2", "space_group": "P2_1/c", "property": "point defect", "of": {"defect": "F on O's site", "site": ["O", "4e", 0.4083, 0.2495, 0.9852]}, "method": {"name": "r²SCAN supercell at one k-point, searched from several starting structures in PBEsol, corrected for its size, and set against HSE06's band edges", "program": "VASP 6.6.1, with our DFT code for the band edges and the permittivity, and pydefect 0.10.1 for the correction"}, "notes": ["Only the nearest neighbours are listed, so longer bonds may be left out. In such a compound of W, HSE06's gap may be too wide as well as too narrow, and the levels' depths err with it. The edges' error also passes into the formation energies of charged states, and of those with a shallow or localised carrier.", "The remaining notes are on the crystal's structure and ground state.", "In a wide-gap oxide of Ti, V, Nb, Ta, Mo or W, the gap in r²SCAN is typically 0 to 15% below the measured edge of absorption, by our tests."], "caution": "Some of these results are doubtful; see the notes after them.", "values": {"host_band_gap_eV": 4.53, "stable_charges": [1], "further_charges_may_be_stable": true, "transition_levels": [], "formation_energy_with_fermi_level_at_valence_band_top_eV": {"+1": -2.04}, "formation_energy_with_fermi_level_in_mid_gap_eV": 0.23, "growth_for_these_energies": {"favours_the_defect": "most", "chemical_potentials_from_elements_at_0_K_eV": {"F": -2.89, "O": -1.64}, "in_equilibrium_with": ["elemental Te", "solid WO₃ from the Materials Project", "solid BaTe₂F₁₀ from the Materials Project", "solid BaWO₂F₄ from OQMD"]}, "opposite_growth": {"chemical_potentials_from_elements_at_0_K_eV": {"F": -2.94, "O": -1.1}, "in_equilibrium_with": ["O₂ gas at 1000 K and 1 bar", "solid TeO₂ from the Materials Project", "solid BaWO₄ from the Materials Project"], "adds_to_formation_energy_eV": 0.6}}, "structure": {"cell": {"a": 5.488, "b": 9.968, "c": 12.33, "beta": 115.14}, "sites": [["Ba", "4e", 0.0793, 0.044, 0.3378], ["W", "4e", 0.3875, 0.2349, 0.641], ["Te", "4e", 0.4287, 0.6114, 0.5714], ["O", "4e", 0.2657, 0.736, 0.7684], ["O", "4e", 0.2885, 0.0984, 0.15], ["O", "4e", 0.2925, 0.1617, 0.7588], ["O", "4e", 0.2897, 0.5147, 0.408], ["O", "4e", 0.4083, 0.2495, 0.9852], ["F", "4e", 0.0002, 0.6715, 0.9718], ["F", "4e", 0.4163, 0.0309, 0.5999]], "relaxed_in": "r²SCAN", "starting_structure": "a measured one from the Crystallography Open Database"}, "ground_state": {"method": "r²SCAN", "program": "our DFT code", "energy_above_hull_meV_per_atom": 0, "magnetic_order": "none"}, "notes_on_the_results": {"notes": ["Charges from +1 to −1 were calculated, in a supercell of 80 atoms whose images lie 11.0 Å apart. There, at one mean-value k-point, away from Γ, VASP relaxed 14 defect structures with PBEsol, and then, with r²SCAN, the best at each charge that the defect held. A relaxation stops, often at its first step in the second functional, once it is predicted to gain under 4 meV more in the first or 8 meV in the second, and that gain is counted. One that runs out of steps may have up to 50 meV left. The size correction (after Kumagai and Oba) uses a static permittivity of 8 to 27 by axis. Of three sites it is on the one that is lowest at a charge of +1, by 0.04 and 0.05 eV in PBEsol. Its other charges were started only there, and on another site its levels may differ. Of the five sites that O has, only three were calculated.", "Aligned by the mean electrostatic potential, HSE06's valence-band top lies 0.53 eV below r²SCAN's, and its conduction-band bottom 0.42 eV above r²SCAN's, whose gap is 3.58 eV with the supercell's settings. These values leave out spin–orbit coupling, which narrows the ground state's gap by 0.05 eV. Unless it is said below, a deep level stays put while those edges move, so its depth changes by that edge's shift.", "At a charge of +1, it has 1 W at 2.09 Å, 1 Te at 2.28 Å and 1 Ba at 2.84 Å, where O had 1 Te at 1.93 Å, 1 W at 1.98 Å and 1 Ba at 2.83 Å. At a charge of −1, it has 1 W at 2.05 Å, 2 F at 2.34 to 2.50 Å and 2 Ba at 2.62 to 2.75 Å, where O had 1 Te at 1.93 Å, 1 W at 1.98 Å, 1 F at 2.63 Å and 1 Ba at 2.83 Å (of which 1 Te is now 2.90 Å away), and lies 1.4 Å off the site, and one F atom has moved 1.0 Å away from the defect's site.", "The following capture's numbers are only for information, and aren't settled, since the energy of one of its two charges isn't. At a charge of −1 the defect can capture a hole from the valence-band top, which frees 3.28 eV. The atoms then move, by 12.1 amu^½ Å in mass-weighted distance, and give 1.69 eV to phonons, so the emission peaks at 1.59 eV. Of that relaxation, 0.38 eV is the correction for the cell's size, mostly for the ions' polarisation beyond it. The motion and its forces are only those within the cell. By the forces that set off that motion, the phonons' mean energy is 37 meV, and so the Huang–Rhys factor is 46. That makes the band 0.59 eV wide at half its height in the cold, and 0.75 eV at 300 K. The two states' parabolas cross 0.37 eV up, which is the classical barrier to capture without light. Any error in HSE06's gap passes into these energies. This capture is at the level (0/−1), 3.28 eV above the valence-band top and 1.26 eV below the conduction-band bottom. That isn't among the levels above, since the state at a charge of 0 misses being stable by 0.22 eV where it comes nearest. In that state, with one unpaired electron and 60% of the atoms' spin on one Te, it has 1 W at 1.98 Å and 1 Ba at 2.62 Å, where O had 1 Te at 1.93 Å, 1 W at 1.98 Å and 1 Ba at 2.83 Å (of which 1 Te is now 2.64 Å away), and lies 0.5 Å off the site.", "At a charge of −1, but for the move of the conduction-band bottom to HSE06's, electrons are bound hardly more deeply than in the perfect crystal, if at all, and may lie on the host. So that charge isn't counted. Whether a charge more negative than +1 is stable isn't known, since that turns on an energy that this method can't give.", "These numbers aren't settled, and are only for information. With the Fermi level at the valence-band top, the formation energy came out at 1.68 eV at a charge of 0 and 4.96 eV at −1. Counted from the valence-band top, the runs put the level (+1/−1) at 3.50 eV.", "F₂ and O₂ are taken as no richer than at 1000 K and 1 bar, and all else is at 0 K. With the Fermi level less than 2.04 eV above the valence-band top its energy is below zero, so it would form until it had pushed the Fermi level back."], "on_the_method": {"known_error": "This sort of defect wasn't checked systematically, but donors' levels deeper than 0.1 eV were 0.4 eV from measured ones on average, and anion vacancies' 0.6 eV; formation energies were 0.5 eV off for Schottky and Frenkel pairs, nearly all in halides, and a like calculation of neutral oxygen vacancies was 0.8 eV off."}}, "run_times": {"this_property": ["Our DFT code, r²SCAN single point (40 atoms, 16 k-points): 24 s on 4 vCPUs (AMD EPYC).", "Our DFT code, HSE06 single point with band energies (40 atoms, 8 k-points, bands at 1 k-point): 5.1 min on 16 vCPUs (AMD EPYC).", "Our DFT code, r²SCAN single point with band energies (40 atoms, 45 k-points, bands at 4 k-points): 18 s on 16 vCPUs (AMD EPYC).", "Our DFT code, r²SCAN DFPT Γ-point phonons, permittivity and Born charges with their ground state (40 atoms, 16 k-points, further k-points of its own for the field's response): 2.2 min on 16 vCPUs (AMD EPYC).", "pydefect, finite-size charge corrections, 14 runs: 2 to 3 s each on 4 vCPUs (AMD EPYC), summing to 36 s.", "Its runs, timed or not, include those on the perfect crystal, and any on an element, but not those behind its hull of competing phases."]}}